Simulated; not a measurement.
{"formula": "Y2InN", "space_group": "R-3m", "property": "optical response and colour of a metal", "method": {"name": "r²SCAN", "program": "dft", "known_error": "In our tests on 21 metals, its reflectance near 633 nm missed the measured one by 4 percentage points in the median, but by 19 to 28 in copper, TiN and AuAl₂, and in an earlier test by 38 in VN."}, "notes": ["The spectrum is that of independent particles, without local fields or spin–orbit coupling. The free electrons' damping isn't calculated, but taken as 0.1 eV. The transitions between bands are smeared by 0.1 eV, and their lifetimes, which would smooth peaks and dips, are left out.", "A reflectance is a flat surface's at normal incidence, and the colour is that of its mirror reflection in daylight. They and ε are means over polarisations. The film is free-standing and has that mean ε, and the sunlight is AM1.5G. The sphere is far smaller than the wavelength, and a value for a range is a mean over photon energy. The dip is the lowest clear local minimum from 390 to 750 nm, and its place is only rough.", "The lowest plasmon is taken as the first energy at which ε₁ rises through zero with an ε₂ under 2, or under 5 if that zero is sharp. The strongest peak of energy loss can lie far higher."], "structure": {"cell": {"a": 3.534, "c": 23.455}, "sites": [["Y", "6c", 0, 0, 0.2235], ["In", "3a", 0, 0, 0], ["N", "3b", 0, 0, 0.5]], "relaxed_in": "r²SCAN", "starting_structure": "a calculated one from the Alexandria database"}, "values": {"unscreened_plasma_energy_of_free_electrons_eV": 4.14, "least_unscreened_plasma_energy_over_polarisations_eV": 2.9, "polarisation_of_plasmon_and_onset": "across c", "lowest_plasmon_eV": 7.83, "interband_onset_eV": null, "reflectance_percent": {"450 nm": 39, "550 nm": 46, "633 nm": 50, "650 nm": 49}, "permittivity_at_633_nm": {"ε1": 3.4, "ε2": 14}, "dip_in_reflectance": {"wavelength_nm": 740, "reflectance_percent": 46}, "interband_ε2": {"0.5 eV": 15, "0.75 eV": 15, "1 eV": 14, "1.25 eV": 13, "1.5 eV": 12, "2 eV": 14, "3 eV": 8.6, "5 eV": 5.2}, "colour_CIELAB": {"L*": 74, "a*": 2, "b*": 9, "C*": 9}, "sunlight_absorbed_by_an_opaque_piece_percent": 51, "daylight_through_a_10_nm_film_percent": 37, "width_of_hyperbolic_range_eV": 0.0, "absorption_of_a_small_sphere_in_water_um2_per_um3": {"400 to 700 nm": 22, "700 to 1350 nm": 7.3}, "mean_interband_ε2_from_800_to_2500_nm": 14}, "ground_state": {"method": "r²SCAN", "program": "dft", "energy_above_hull_meV_per_atom": 97, "magnetic_order": "none"}, "notes_on_the_results": {"notes": ["The free electrons' plasma energy is 4.14 eV (4.6 across c and 2.9 along c). The plasmon is given for light polarised across c, where the crystal conducts best. That polarisation's ε₁ first rises through zero at 2.79 eV, but with an ε₂ of 7.2 that is too damped to count as a plasmon. The lowest zero that is sharp, or has little loss, is the plasmon at 7.83 eV. By axis, the lowest plasmons are: 7.83 eV (a zero at 2.79 eV is too damped) across c and none under 8 eV (a zero at 0.88 eV is too damped) along c.", "Up to 8 eV, the mean ε₂ of the transitions between bands has local peaks of 14 at 2.0 eV and 7.2 at 6.2 eV. For light polarised across c, the ε₂ of the transitions between bands is already over 1 at 0.3 eV, the lowest energy that is looked at, so no onset is given. A clear window, in which it stays under 1 just above the plasmon, is looked for only where the plasmon lies under 5 eV.", "At 633 nm, by axis, ε is −3.2 + 14i across c and 17 + 13i along c. Depending on the polarisation, it reflects 53% across c and 44% along c, a contrast of 9 points.", "The absorption of a small sphere of it in water has no strong, clear peak between 0.5 and 5 eV, but rises to 66 μm² per μm³ by 5 eV. The sphere's plasmon needs ε₁ near −3.5 and a small ε₂.", "From 0.89 eV to 2.78 eV, ε₁ is negative for one polarisation and positive for another, and that is the widest of several such stretches. But to count as hyperbolic it has to be larger in size than ε₂ in both, and no such range is 0.05 eV wide. Within that stretch it comes nearest at 0.97 eV, where ε is −11 + 22i across c and 2.6 + 5.2i along c."]}, "run_times": {"this_property": ["r²SCAN single point with independent-particle optics (4 atoms, 784 k-points, 35 empty bands, k·p interpolation between the k-points): 4.6 min on 4 vCPUs (AMD EPYC)."]}}